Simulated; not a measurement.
{"formula": "YNiC2", "space_group": "Amm2", "property": "surface energy and work function", "of": {"face": "(1 0 0)", "terminations": ["NiC2, with Y at 1.81 Å beneath it as cut", "Y, with NiC2 at 1.81 Å beneath it as cut"]}, "method": {"name": "r²SCAN on a slab", "program": "dft", "known_error": "In our r²SCAN tests, work functions were 0.2 eV too low on average and up to 0.7 (37 faces of 16 crystals), and five elements' mean surface energies within 21% of measurement; compounds' are untested."}, "notes": ["The slab has no spin, so any moment that Ni would take up at the face is left out.", "The surface stress is rough: in our test on one face of a metal, it went from 0.8 to 1.9 N/m with the mesh and the thickness.", "The cut breaks 29.8 Y–C (2.64 to 2.67 Å) and 22.4 Y–Ni (2.95 Å) bonds per nm², for the two new faces together.", "The slab's two sides differ, so its energy and stress are their means, and any pair of numbers is in the order of the terminations.", "The slab is bare and stoichiometric. A learned potential (PET-OMat) chose its cut and starting positions, from which r²SCAN relaxed it, with its middle held. A reconstruction may have been missed, and no other thickness was tried."], "structure": {"cell": {"a": 3.613, "b": 4.484, "c": 5.979}, "sites": [["Y", "2a", 0, 0, 0], ["Ni", "2b", 0.5, 0, 0.3902], ["C", "4e", 0.5, 0.1524, 0.7001]], "relaxed_in": "r²SCAN", "starting_structure": "a calculated one from the Materials Project", "slab": {"atoms": 16, "thickness_A": 14.5, "surface_cell": {"a": 3.74, "b": 3.74, "gamma": 106.3}}}, "values": {"mean_surface_energy_J_per_m2": 1.89, "work_function_eV": [5.32, 3.79], "mean_tensile_surface_stress_averaged_over_directions_N_per_m": 0.6, "outer_atoms_move_out_from_slab_middle_A": [{"Ni": -0.09, "C": -0.1}, {"Y": -0.08}]}, "ground_state": {"method": "r²SCAN", "program": "dft", "energy_above_hull_meV_per_atom": 0, "magnetic_order": "none"}, "notes_on_the_results": {"notes": ["Another cut of this face gives 1.98 J/m²."]}, "run_times": {"this_property": ["The learned potential PET-OMat, first guess at the structure, which DFT may not use (4 atoms): 7 s on 4 vCPUs (AMD EPYC).", "The learned potential PET-OMat, screening and relaxations of candidate slabs, 3 runs (at most 112 atoms): from 35 s (1 face) to 2.4 min (12 faces) on 16 vCPUs (AMD EPYC), summing to 3.8 min.", "r²SCAN relaxation in a fixed cell, 5 runs (cell with vacuum): from 32 s (16 atoms, 100 k-points, 6 steps) to 2.3 min (32 atoms, 50 k-points, 5 steps) on 16 vCPUs, summing to 5.4 min.", "r²SCAN single point, 7 runs: from 19 s (8 atoms, 2,160 k-points) to 1.7 min (32 atoms, 120 k-points, cell with vacuum) on 16 vCPUs (AMD EPYC), summing to 5.8 min.", "r²SCAN single point, 3 runs (4 atoms): from 22 s (4,050 k-points) to 80 s (4,290 k-points) on 4 vCPUs (AMD EPYC), summing to 2.4 min.", "Together these used 4.2 vCPU-hours.", "These runs were for 5 cuts of its faces together."]}}